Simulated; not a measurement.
{"formula": "RbFeInCl6", "space_group": "C2", "property": "effective masses", "method": {"name": "r²SCAN+U+rVV10 without spin–orbit coupling or phonons, as the bare bands' conductivity masses, averaged over each edge's carriers at 300 K", "program": "The DFT code and BoltzTraP2 26.3.1"}, "notes": ["A carrier's mass is the harmonic mean over directions.", "The distance to the next band is the least at one k-point, among the states within 0.1 eV of the edge.", "A density-of-states mass is that of one band with both spins which would hold as many carriers.", "Spin–orbit coupling on its heavy atoms can change the masses markedly.", "The moments are held in their order, which a real crystal may have lost at 300 K. Another order, even of nearly the same energy, can halve or double a heavy mass.", "Values are capped at 50 mₑ. A heavier mass is only rough, and the interpolation's noise can make it far too light.", "These masses can depend strongly on the U, and with the same U two codes differed by a quarter in one of our tests. Real carriers in such a crystal may hop as small polarons, which are left out.", "Coordinates of k are in the reciprocal axes of the conventional cell.", "The remaining notes are on the crystal's structure and ground state.", "The crystal's structure is within 0.1 Å of space group P312.", "In our tests on five chlorides and bromides, the gap in r²SCAN with a U was up to 1.5 eV too narrow.", "r²SCAN+U+rVV10 can choose the wrong magnetic order, or give one to a crystal that really has none.", "With a U, an order of the d orbitals can distort a crystal far more than it really does."], "caution": "Some of these results are doubtful; see the notes after them.", "values": {"electron_mass_mₑ": 8.5, "electron_masses_by_direction_mₑ": {"at 5° from a": 5.3, "along b": 9.0, "at 5° from the normal to the ab plane": 18}, "electron_density_of_states_mass_mₑ": 5.0, "effective_density_of_conduction_states_at_300_K_per_cm3": 2.8e+20, "conduction_bottom_at": "Γ", "distance_to_the_next_conduction_band_of_its_spin_eV": 0.24, "distance_to_the_conduction_bottom_of_the_other_spin_eV": 0.13, "hole_mass_mₑ": 13, "hole_masses_by_direction_mₑ": {"along a": 4.5, "along c": "over 50", "along b": "over 50"}, "hole_density_of_states_mass_mₑ": 10, "effective_density_of_valence_states_at_300_K_per_cm3": 8.3e+20, "valence_top_at": "zone-boundary point k = (0.5, 0.5, −0.5)", "distance_to_the_next_valence_band_of_its_spin_eV": 1.34, "distance_to_the_valence_top_of_the_other_spin_eV": 0.79}, "structure": {"cell": {"a": 6.506, "b": 11.233, "c": 7.2, "beta": 90.29}, "sites": [["Rb", "2a", 0, 0, 0], ["Fe", "2b", 0, 0.6678, 0.5], ["In", "2b", 0, 0.3319, 0.5], ["Cl", "4c", 0.1306, 0.5023, 0.6981], ["Cl", "4c", 0.1808, 0.8146, 0.6978], ["Cl", "4c", 0.1887, 0.185, 0.702]], "relaxed_in": "r²SCAN+U+rVV10 (U = 2.5 eV on Fe)", "starting_structure": "a calculated one from the Alexandria database"}, "ground_state": {"method": "r²SCAN+U+rVV10", "program": "dft", "energy_above_hull_meV_per_atom": 15, "magnetic_order": "ferromagnetic", "kind_of_order_is_decided_in_this_method": false}, "notes_on_the_results": {"notes": ["Holes, whose edge lies at the zone-boundary point k = (0.5, 0.5, −0.5): 4.48 mₑ along a, 97 along c and 1300 along b, with a harmonic mean of 12.8. Their density-of-states mass, that of one band with both spins which would hold as many carriers as all their valleys do, is 10.3 mₑ. At the edge's own wavevector, the next band of its spin lies 1.46 eV lower. Among the states within 0.1 eV of the edge, that vertical distance falls to about 1.34 eV. The other spin's edge lies about 0.79 eV lower.", "The remaining notes are on the crystal's structure and ground state.", "The crystal's relaxation began in space group P312 with 9 atoms in the primitive cell, and didn't keep that symmetry.", "The magnetic order is undecided, since the lowest states are too close to rank with confidence.", "The gap depends on the order: in r²SCAN+U+rVV10 and on the same k-points, another state, with opposed spins and no net moment, has a gap that is 0.07 eV wider."], "on_the_method": {"known_error": "We have no test on magnets or on bands as narrow as its electrons' and holes', whose masses depend strongly on the functional and the U, and whose real carriers often hop as small polarons."}}, "run_times": {"this_property": ["r²SCAN+U+rVV10 single point with band energies, 6 runs (9 atoms, 144 k-points, spin-polarised): from 14 s (bands at 1 k-point) to 88 s (bands at 320 k-points) on 16 vCPUs (Intel Xeon), summing to 3.7 min.", "BoltzTraP2, band interpolation and Boltzmann transport (9 atoms, 5 bands, 366 irreducible k-points): 7 s on 4 vCPUs (AMD EPYC).", "Together these used 60 vCPU-minutes."]}}